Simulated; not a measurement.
{"formula": "C8H10N2O3", "space_group": "Cc", "property": "orbital make-up of the electronic states", "method": {"name": "r²SCAN+rVV10, with Löwdin's projections of the states", "program": "our DFT code", "known_error": "In our tests on 61 crystals, our DFT code and VASP agreed within 0.05 eV on a centre and 1 point on a share nine times in ten, but another choice of orbitals often changes a share by 10 to 60% of itself, and typically moves a centre by 0.1 eV, or by 0.3 for an early metal's d and 0.7 for a metal's p."}, "notes": ["Our DFT code projects the states on free atoms' orbitals, made orthogonal by Löwdin's method, and our own script averages over energy, so counts and shares are approximate.", "A shell's centre is the mean energy of the middle 80% of its filled states, over all its element's atoms, and its marks are the means around their 10% and 90% points. Its count includes its share of the bonds, so a formally empty shell has one too.", "Energies are from the valence-band top, and states are counted down to −12 eV. A shell may have gaps between its marks, so its centre is a mean and needn't be a level. Weight in a distant band can pull a mark far out, and the centre too.", "The shares of the highest filled and the lowest empty state are means over any states that are degenerate with them. Those within 0.3 eV can differ, since a flatter band nearby can outweigh that state.", "The rest of the states lies in shells that aren't named, such as most elements' outer s, or in no orbital, as between the atoms.", "The remaining notes are on the crystal's structure and ground state.", "In a crystal of molecules, the gap in r²SCAN+rVV10 was typically 35 to 45% narrower than by G₀W₀ in our tests."], "caution": "Some of these results are doubtful; see the notes after them.", "values": {"filled_shells": {"C 2p": {"electrons_per_atom": 2.6, "centre_eV": -5.44, "lower_mark_eV": -9.5, "upper_mark_eV": -1.6}, "H 1s": {"electrons_per_atom": 0.7, "centre_eV": -6.24, "lower_mark_eV": -10.4, "upper_mark_eV": -3.2}, "O 2p": {"electrons_per_atom": 4.3, "centre_eV": -4.83, "lower_mark_eV": -8.9, "upper_mark_eV": -2.0}, "N 2p": {"electrons_per_atom": 3.3, "centre_eV": -5.31, "lower_mark_eV": -10.2, "upper_mark_eV": -1.0}}, "shares_within_0.3_eV_of_the_valence_band_top_percent": {"C 2p": 60, "N 2p": 31, "O 2p": 7, "the rest": 1}, "shares_within_0.3_eV_of_the_conduction_band_bottom_percent": {"C 2p": 59, "N 2p": 26, "O 2p": 10, "H 1s": 1, "the rest": 4}, "shares_of_the_highest_filled_state_percent": {"C 2p": 60, "N 2p": 34, "O 2p": 5, "the rest": 1}, "shares_of_the_lowest_empty_state_percent": {"C 2p": 60, "N 2p": 25, "O 2p": 8, "H 1s": 1, "the rest": 5}}, "structure": {"cell": {"a": 13.727, "b": 8.477, "c": 8.012, "beta": 116.4}, "sites": [["C", "4a", 0, 0.0879, 0], ["C", "4a", 0.0083, 0.4231, 0.4257], ["C", "4a", 0.0742, 0.3137, 0.5848], ["C", "4a", 0.1081, 0.1166, 0.0255], ["C", "4a", 0.1907, 0.2035, 0.1573], ["C", "4a", 0.2494, 0.0864, 0.9702], ["C", "4a", 0.2575, 0.3986, 0.7152], ["C", "4a", 0.2822, 0.1833, 0.1209], ["H", "4a", 0.0273, 0.2691, 0.6545], ["H", "4a", 0.0578, 0.4685, 0.3612], ["H", "4a", 0.1063, 0.2143, 0.539], ["H", "4a", 0.1863, 0.2683, 0.2696], ["H", "4a", 0.2887, 0.0386, 0.8911], ["H", "4a", 0.3145, 0.4645, 0.4543], ["H", "4a", 0.3619, 0.2349, 0.1955], ["H", "4a", 0.4391, 0.1412, 0.8205], ["H", "4a", 0.4779, 0.3604, 0.6034], ["H", "4a", 0.4776, -0.023, 0.9744], ["O", "4a", 0.1437, 0.0449, 0.9099], ["O", "4a", 0.1643, 0.3972, 0.7303], ["O", "4a", 0.2712, 0.3352, 0.5898], ["N", "4a", 0.3347, 0.4792, 0.8602], ["N", "4a", 0.434, 0.4995, 0.3652]], "relaxed_in": "r²SCAN+rVV10", "starting_structure": "a measured one from the Crystallography Open Database"}, "ground_state": {"method": "r²SCAN+rVV10", "program": "our DFT code", "energy_above_hull_meV_per_atom": 275, "magnetic_order": "none"}, "notes_on_the_results": {"notes": ["What a shell has below the lowest energy that is counted, as in the 2s bands of N, O and F, is left out, so its count can be short. That limit may run through a band here, so the marks and centres of H 1s and N 2p may depend on it.", "The remaining notes are on the crystal's structure and ground state.", "Its volume ends 11% smaller and its cell's b ends 9% shorter than in the measured structure from which it began. The calculation leaves out thermal and zero-point expansion."]}, "run_times": {"this_property": ["Our DFT code, r²SCAN+rVV10 single point with density of states (46 atoms, 4×4×4 k-mesh, 8×8×8 k-mesh for the density of states): 92 s on 16 vCPUs (AMD EPYC)."]}}